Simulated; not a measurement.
{"material": "amorphous Si₆₂H₃₀C₈ at 1.875 g/cm³", "family": "covalent amorphous films", "design": {"base": "Si", "second": "H", "second_percent": 30, "third": "C", "third_percent": 8, "fourth": null, "fourth_percent": 0, "packing": 85}, "nominal_atomic_percent": {"C": 8.0, "H": 30.0, "Si": 62.0}, "method": "One cell of this glass, which learned potentials quenched from the melt and DFT then relaxed. One cell's values scatter about the glass's. Springs hindered gas molecules from forming while it was hot, and where there is Si they also hinder any O from bonding to C or H. The density is an input. So fast a quench leaves far more dangling bonds than a real film has, and the composition may really crystallise or unmix. VASP then calculated the cells in r²SCAN+rVV10 at one k-point, without spin. A cell counts as relaxed if no force is over 0.15 eV/Å. A learned potential proposes how the ions follow a strain or a field, and directions in which it slides are pinned. That can leave one cell's modulus a fifth too high. The moduli are Voigt's averages, an upper bound. Neighbours are counted within 0.4 Å of the sum of their covalent radii but not across four-membered rings, and their means are over the atoms other than hydrogen. The mean bond length averages each kind of bond's median, and leaves out bonds to hydrogen. The formation energy is from the elements' crystals and molecules, whose runs had their own cutoff and k-meshes, with no correction. The electrons' responses are plain r²SCAN's. The spectrum is of independent electrons on a finer mesh, with the empty bands raised by HSE06's shift. The index is at 633 nm, from ε∞ in a finite field, with that spectrum's dispersion. A defect's absorption can pull a cell's index below √ε∞.", "check_against_measurements": {"summary": "Against measurements on deposited films, at their measured densities, this method's mean error, and its root-mean-square error in a change, were: Young's modulus 15% high and 31% (9 cases, and 4 with no value); index 31% high and 76% (10 cases, and 7 with no value); dielectric constant κ 4% low and 23% (13 cases, and 1 with no value). Over amorphous materials of all sorts, they were 1% high and 2% for 50 bond lengths, and 1% high and 13% for 53 coordination numbers. The index did no better than predicting no change. No formation energy or thermal conductivity was compared.", "properties": {"Young's modulus": {"bar": "missed, with an error in a change of 31%, against a bar of 22% and 143% for predicting no change", "least_change_taken_as_resolved": "37%"}, "dielectric constant κ": {"bar": "missed, with an error in a change of 23%, against a bar of 15% and 40% for predicting no change", "least_change_taken_as_resolved": "27%"}, "mean bond length": {"bar": "missed, with an error in a change of 2.7% among films, against a bar of 2% and 22% for predicting no change", "least_change_taken_as_resolved": "4%"}, "mean coordination number": {"bar": "missed, with an error in a change of 13% (15% among films), against a bar of 10% and 69% for predicting no change", "least_change_taken_as_resolved": "17%"}}, "failed": {"refractive index": "an error in a change of 76%, against a bar of 3.5% and 18% for predicting no change"}}, "caution": "Some of these results are doubtful; see the notes after them.", "atoms_in_the_cell": {"C": 10, "H": 38, "Si": 79}, "density_g_per_cm3": 1.875, "youngs_modulus_gpa": 70.805, "mean_coordination": 4.022, "mean_bond_length_angstrom": 2.314, "formation_energy_ev_per_atom": 0.167, "pressure_gpa": -1.147, "bulk_modulus_gpa": 42.529, "shear_modulus_gpa": 28.959, "electronic_dielectric_constant": 11.569, "hse06_gap_between_levels_at_gamma_ev": 0.6, "failures": [], "structure_from_the_learned_potential": {"cubic_cell_side_angstrom": 12.816, "positions_angstrom": {"C": [[5.787, 7.785, 1.228], [10.895, 11.139, 7.488], [9.793, 1.481, 2.755], [7.424, 10.412, 7.97], [1.473, 5.614, 0.18], [10.066, 10.209, 4.14], [9.503, 7.177, 8.106], [0.226, 4.437, 10.443], [0.086, 10.566, 5.149], [9.226, 2.813, 8.65]], "H": [[8.369, 12.363, 4.369], [7.561, 11.252, 7.287], [5.038, 0.608, 10.983], [5.542, 11.07, 4.063], [10.712, 11.802, 8.334], [6.139, 8.326, 2.111], [9.827, 4.416, 11.74], [7.788, 5.24, 10.742], [9.932, 11.045, 4.828], [5.814, 8.464, 5.479], [11.168, 6.8, 10.903], [10.847, 7.77, 5.18], [10.07, 3.426, 8.336], [6.579, 1.202, 7.291], [4.371, 4.507, 10.084], [6.007, 6.887, 8.519], [9.957, 11.051, 6.938], [9.983, 7.987, 8.656], [5.183, 3.093, 7.847], [8.986, 4.691, 6.401], [5.896, 3.439, 5.649], [9.331, 7.482, 7.073], [8.975, 3.049, 9.683], [8.402, 9.98, 8.185], [12.685, 6.671, 8.931], [10.154, 6.303, 8.126], [3.248, 4.512, 8.301], [9.426, 10.403, 3.283], [10.568, 9.913, 10.052], [8.376, 3.022, 8.004], [8.55, 6.935, 8.577], [11.161, 10.149, 7.854], [1.158, 4.95, 10.198], [9.263, 8.004, 10.931], [12.222, 5.067, 10.101], [9.718, 9.306, 4.637], [6.82, 9.656, 7.466], [9.497, 1.76, 8.568]], "Si": [[7.784, 12.634, 10.855], [2.724, 8.741, 12.569], [7.218, 1.503, 0.92], [7.146, 12.031, 0.205], [2.288, 5.343, 7.523], [0.211, 4.232, 12.306], [3.4, 5.315, 0.138], [12.239, 7.283, 4.959], [9.52, 1.942, 0.929], [6.623, 10.968, 9.583], [5.496, 1.687, 8.192], [2.202, 1.939, 3.654], [1.531, 9.048, 8.139], [12.449, 4.467, 3.005], [1.545, 0.017, 7.024], [1.89, 11.191, 5.182], [11.068, 7.473, 1.166], [8.194, 8.562, 11.796], [2.683, 12.494, 3.443], [1.323, 6.957, 9.117], [6.139, 2.975, 12.304], [11.982, 1.241, 10.801], [6.788, 5.182, 11.849], [5.204, 4.367, 4.705], [12.729, 8.093, 2.675], [4.281, 11.141, 9.236], [3.063, 12.167, 12.723], [9.704, 4.658, 5.094], [11.899, 7.724, 11.815], [2.746, 1.587, 12.207], [3.673, 5.949, 5.615], [0.255, 2.903, 9.391], [0.809, 8.927, 5.856], [4.964, 12.013, 3.057], [0.525, 3.833, 7.061], [8.916, 7.994, 1.845], [8.281, 0.936, 3.851], [6.15, 1.482, 10.473], [2.738, 8.933, 4.356], [10.503, 5.338, 1.933], [4.075, 3.133, 0.595], [1.073, 1.969, 5.762], [3.536, 0.39, 8.327], [1.335, 7.069, 11.719], [11.677, 9.909, 11.048], [2.747, 10.601, 11.058], [1.943, 9.292, 2.009], [0.591, 12.803, 9.408], [0.31, 2.319, 2.275], [0.78, 10.549, 9.837], [9.867, 2.368, 4.54], [6.486, 5.088, 2.943], [3.874, 9.099, 8.06], [9.987, 0.429, 11.83], [2.963, 6.646, 3.447], [12.051, 4.962, 5.311], [2.252, 1.587, 9.883], [0.557, 2.0, 12.742], [5.0, 9.02, 0.056], [5.038, 11.26, 0.826], [10.745, 11.21, 12.779], [8.662, 5.9, 3.33], [6.196, 9.057, 10.834], [4.636, 5.704, 10.941], [4.329, 2.879, 3.046], [4.392, 8.235, 5.886], [4.753, 6.363, 1.897], [1.603, 11.567, 1.618], [12.181, 11.819, 6.326], [12.109, 11.671, 1.824], [11.514, 0.794, 2.965], [6.111, 1.269, 2.974], [11.872, 10.194, 3.621], [10.618, 3.967, 0.112], [11.758, 1.069, 5.272], [7.329, 6.987, 0.462], [5.051, 7.539, 9.472], [8.696, 10.196, 0.605], [1.143, 6.01, 2.064]]}}, "structure_relaxed_by_dft": {"cubic_cell_side_angstrom": 12.816, "positions_angstrom": {"C": [[5.765, 7.748, 1.243], [10.911, 11.154, 7.473], [9.762, 1.452, 2.74], [7.438, 10.422, 7.965], [1.432, 5.6, 0.175], [10.108, 10.22, 4.18], [9.646, 7.151, 8.011], [0.217, 4.441, 10.435], [0.121, 10.571, 5.138], [9.112, 3.19, 8.817]], "H": [[8.301, 12.292, 4.303], [7.569, 11.281, 7.297], [4.982, 0.575, 11.003], [5.555, 11.035, 4.032], [10.733, 11.812, 8.329], [6.102, 8.296, 2.137], [9.8, 4.389, 11.715], [7.755, 5.225, 10.728], [9.929, 11.219, 4.595], [5.841, 8.346, 5.439], [11.117, 6.756, 10.892], [10.797, 7.765, 5.149], [9.865, 3.976, 8.907], [6.623, 1.197, 7.336], [4.355, 4.478, 10.056], [6.06, 6.849, 8.533], [9.978, 11.089, 6.904], [10.073, 8.021, 8.513], [5.197, 3.082, 7.866], [8.969, 4.661, 6.398], [5.904, 3.352, 5.597], [9.032, 7.471, 7.167], [9.03, 2.66, 9.767], [8.422, 10.001, 8.189], [12.667, 6.658, 8.912], [10.454, 6.511, 7.651], [3.212, 4.431, 8.313], [9.403, 10.099, 3.356], [10.527, 9.918, 10.016], [8.152, 3.642, 8.56], [9.029, 6.593, 8.717], [11.154, 10.152, 7.836], [1.174, 4.933, 10.214], [9.244, 8.011, 10.893], [12.232, 5.098, 10.093], [9.883, 9.487, 4.957], [6.851, 9.663, 7.439], [9.406, 2.49, 8.031]], "Si": [[7.755, 12.614, 10.862], [2.715, 8.718, 12.58], [7.192, 1.48, 0.925], [7.157, 12.002, 0.215], [2.286, 5.308, 7.536], [0.185, 4.208, 12.294], [3.372, 5.304, 0.122], [12.195, 7.297, 4.932], [9.484, 1.931, 0.911], [6.609, 10.958, 9.575], [5.515, 1.673, 8.215], [2.177, 1.906, 3.63], [1.56, 9.001, 8.073], [12.393, 4.425, 2.973], [1.507, 0.108, 7.096], [1.938, 11.218, 5.329], [11.032, 7.472, 1.136], [8.171, 8.521, 11.778], [2.684, 12.441, 3.482], [1.308, 6.931, 9.107], [6.118, 2.964, 12.319], [11.956, 1.216, 10.75], [6.767, 5.174, 11.846], [5.228, 4.319, 4.679], [12.705, 8.069, 2.64], [4.28, 11.117, 9.219], [3.059, 12.155, 12.695], [9.653, 4.613, 5.074], [11.856, 7.702, 11.777], [2.727, 1.577, 12.206], [3.695, 5.876, 5.633], [0.242, 2.916, 9.358], [0.849, 8.919, 5.775], [4.961, 11.986, 3.04], [0.494, 3.852, 7.012], [8.904, 7.971, 1.901], [8.25, 0.881, 3.823], [6.105, 1.448, 10.506], [2.75, 8.768, 4.261], [10.471, 5.336, 1.897], [4.051, 3.125, 0.6], [1.055, 1.981, 5.743], [3.539, 0.389, 8.34], [1.304, 7.065, 11.707], [11.662, 9.88, 10.985], [2.732, 10.574, 11.031], [1.922, 9.303, 2.016], [0.597, 12.769, 9.424], [0.277, 2.279, 2.244], [0.782, 10.493, 9.773], [9.834, 2.319, 4.54], [6.483, 4.842, 2.808], [3.895, 9.077, 8.015], [9.961, 0.417, 11.815], [2.965, 6.522, 3.455], [11.998, 4.961, 5.265], [2.239, 1.59, 9.884], [0.529, 1.971, 12.713], [4.989, 8.991, 0.066], [5.035, 11.24, 0.805], [10.76, 11.194, 12.733], [8.611, 5.856, 3.276], [6.174, 9.046, 10.824], [4.609, 5.675, 10.922], [4.299, 2.846, 3.031], [4.413, 8.175, 5.85], [4.755, 6.278, 1.885], [1.612, 11.584, 1.623], [12.201, 11.821, 6.305], [12.118, 11.661, 1.78], [11.483, 0.754, 2.955], [6.083, 1.258, 2.965], [11.896, 10.235, 3.626], [10.592, 3.948, 0.089], [11.76, 1.056, 5.243], [7.337, 6.967, 0.473], [5.07, 7.51, 9.45], [8.707, 10.163, 0.594], [1.107, 5.967, 2.074]]}}, "notes_on_the_results": {"known_limit": "A later test found that the cells of amorphous Si₆₂H₃₀C₈ at 1.875 g/cm³ (a packing of 85) have partly unmixed. On average, Si is 95% of the atoms in a cell's richer half and 37% in the other, where a random mix would give about 69% and 55%. The means over the cells may therefore depend on their size, and needn't be a uniform film's. "}, "run_times": ["melt and quenches on learned NEPs in LAMMPS, and an anneal on PET-MAD-S 1.6, 6 runs (126 to 128 atoms): 5,557 to 6,686 s each on 4 vCPUs (AMD EPYC).", "r²SCAN+rVV10 relaxation in VASP, 6 runs (126 to 128 atoms): 854 to 1,135 s each on 16 vCPUs (AMD EPYC).", "r²SCAN response to a field in VASP, with no result, 2 runs: 98 to 106 s each on 16 vCPUs (AMD EPYC).", "r²SCAN+rVV10 elastic constants in VASP, 6 runs (126 to 128 atoms): 1,147 to 1,946 s each on 16 vCPUs (AMD EPYC).", "HSE06 levels in VASP, 4 runs (126 to 127 atoms): 118 to 148 s each on 16 vCPUs (AMD EPYC).", "r²SCAN optical spectrum in VASP, 4 runs (126 to 127 atoms): 479 to 748 s each on 16 vCPUs (AMD EPYC, Intel Xeon).", "r²SCAN response to a field in VASP, 2 runs (127 atoms): 1,504 to 1,892 s each on 16 vCPUs (AMD EPYC, Intel Xeon).", "r²SCAN+rVV10 force constants in VASP, 2 runs (127 atoms): 690 to 1,042 s each on 16 vCPUs (AMD EPYC, Intel Xeon)."]}